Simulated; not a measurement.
{"formula": "Ni2MnFe3(PO4)6", "space_group": "R3", "property": "Bader charges", "method": {"name": "r²SCAN+U (U = 2.4 eV on Ni, 1.7 eV on Mn and 2.5 eV on Fe), with Bader's analysis of the density", "program": "our DFT code", "known_error": "In our tests on over 100 crystals, our DFT code's and VASP's mean charges of an element differed by 0.01 e in the median, and by about 0.3 e at most, in perchlorates, where our DFT code's match a calculation with all the electrons."}, "notes": ["Sites are numbered by element in the order of the structure's list, and are given only where an element's atoms differ by 0.05 e or more.", "A Bader charge is not an oxidation state: in a salt it's usually smaller, and in an alloy it also counts how the atoms share the space.", "Our own script averages the atoms' charges, and gives any maximum of the density on a bond between two like atoms of a non-metal or metalloid to those atoms.", "Electrons between the atoms, as in an electride, count as an atom's unless the density has a maximum there.", "The remaining notes are on the crystal's structure and ground state.", "A non-collinear magnetic order, of which none was calculated, may be lower.", "r²SCAN+U can choose the wrong magnetic order, or give one to a crystal that really has none."], "caution": "The crystal's structure or ground state is in some doubt; see the notes after the results.", "values": {"mean_charges_e": {"Ni": 1.47, "Mn": 2.14, "Fe": 2.07, "P": 3.9, "O": -1.45}, "charges_of_unlike_sites_e": {"O1": -1.47, "O2": -1.46, "O3": -1.46, "O4": -1.45, "O5": -1.46, "O6": -1.41, "O7": -1.47, "O8": -1.39}, "mean_basin_volumes_Å3": {"Ni": 10.2, "Mn": 6.7, "Fe": 7.3, "P": 2.8, "O": 14.7}}, "structure": {"cell": {"a": 8.494, "c": 20.308}, "sites": [["Ni", "3a", 0, 0, -0.0004], ["Ni", "3a", 0, 0, 0.4993], ["Mn", "3a", 0, 0, 0.6416], ["Fe", "3a", 0, 0, 0.1434], ["Fe", "3a", 0, 0, 0.3572], ["Fe", "3a", 0, 0, 0.8561], ["P", "9b", 0.002, 0.293, 0.7491], ["P", "9b", 0.0015, 0.7038, 0.2513], ["O", "9b", 0.0024, 0.8018, 0.189], ["O", "9b", 0.0028, 0.8029, 0.3132], ["O", "9b", 0.0184, 0.2039, 0.8113], ["O", "9b", 0.0089, 0.831, 0.9255], ["O", "9b", 0.0238, 0.1874, 0.4256], ["O", "9b", 0.1478, 0.4746, 0.3539], ["O", "9b", 0.168, 0.484, 0.739], ["O", "9b", 0.1743, 0.6832, 0.244]], "relaxed_in": "r²SCAN+U (U = 2.4 eV on Ni, 1.7 eV on Mn and 2.5 eV on Fe)", "starting_structure": "a calculated one from the Materials Project"}, "ground_state": {"method": "r²SCAN+U", "program": "our DFT code", "energy_above_hull_meV_per_atom": 45, "magnetic_order": "ferromagnetic", "kind_of_order_is_decided_in_this_method": false}, "notes_on_the_results": {"notes": ["The remaining notes are on the crystal's structure and ground state.", "The magnetic order is undecided, since the lowest states are too close to rank with confidence.", "The ground state's Fermi level lies about 0.1 eV below a gap of about 1.7 eV, with 1 hole between them for every 36 atoms. A functional without exact exchange, or a high symmetry, can spread out a carrier that the real crystal traps.", "The crystal comes out as a metal with its U, which suits insulators: a U favours moments, and an order of charges or orbitals that would open a gap can be missed."]}, "run_times": {"this_property": ["Our DFT code, r²SCAN+U single point with Bader charges (36 atoms, 6×6×6 k-mesh, spin-polarised): 4.2 min on 16 vCPUs (AMD EPYC)."]}}